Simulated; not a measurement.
{"formula": "NaAgNpBr6", "space_group": "P-31c", "property": "altermagnetism and spin splitting", "method": {"name": "r²SCAN+U (U = 1 eV on Np)", "program": "dft", "known_error": "Its classing of a given order agreed with a second analysis for all 137 antiferromagnets in our tests, so it is as sure as the calculated order and structure."}, "notes": ["These values belong to the calculated collinear order, which may well not be the real one, and another order would have others.", "The values leave out spin–orbit coupling.", "The remaining notes are on the crystal's structure and ground state.", "The moments on neptunium are the spins alone, without the orbital moment, which opposes the spin and is usually as large or larger. The real moments on neptunium, and their order, may be quite different, or they may vanish.", "r²SCAN+U can choose the wrong magnetic order, or give one to a crystal that really has none."], "caution": "The crystal's structure or ground state is in some doubt; see the notes after the results.", "structure": {"cell": {"a": 7.162, "c": 12.712}, "sites": [["Na", "2c", "1/3", "2/3", 0.25], ["Ag", "2b", 0, 0, 0], ["Np", "2d", "2/3", "1/3", 0.25], ["Br", "12i", 0.018, 0.347, 0.6242]], "relaxed_in": "r²SCAN+U (U = 1 eV on Np)", "starting_structure": "a calculated one from the Alexandria database"}, "values": {"is_altermagnet": false, "largest_spin_moment_within_a_sphere_μB": 3.01}, "ground_state": {"method": "r²SCAN+U", "program": "dft", "energy_above_hull_meV_per_atom": 2, "magnetic_order": "antiferromagnetic", "kind_of_order_is_decided_in_this_method": false}, "notes_on_the_results": {"notes": ["In the calculated order, spins are parallel out to 7.16 Å, and opposed in all of the Np–Np pairs at 7.58 Å and in all at 10.43 Å. The real crystal's pattern can be another.", "It isn't an altermagnet, since an inversion takes one spin's atoms to the other's, which makes the two spins' bands the same at every k-point. None of the orders that were searched is one.", "The remaining notes are on the crystal's structure and ground state.", "The magnetic order is undecided, since the lowest states are too close to rank with confidence. The spins lie 7.2 Å or more apart and hardly couple, so they would be paramagnetic at all but the lowest temperatures.", "The gap depends on the order: in r²SCAN+U and on the same k-points, another state, with a net moment of 3.0 μB per formula unit, has a gap that is 0.09 eV narrower."]}}